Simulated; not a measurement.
{"material": "P6₃/mmc Cr₂AlC(0001) on I4/mmm Y₂BiO₂(001)", "family": "joints between two conductors", "design": {"substrate": "Y2BiO2", "film": "Cr2AlC", "fit": 1}, "method": "One abrupt interface between two stoichiometric slabs in vacuum, at 0 K, with the film strained to the substrate. Indices are on the axes of each space group's standard setting. Each crystal was relaxed beforehand in r²SCAN+rVV10 in VASP. The learned potential PET-MAD ranked its faces and endings, and with D3 chose the arrangement, and but for magnetic metals and some other magnets set the film's thinning and inner displacements and each slab's far face, which DFT holds as they are. r²SCAN+rVV10 in our DFT code (PAW, 480 eV, dipole correction) relaxed up to 6 Å on each side of the interface, and the same atoms of each slab alone, for up to three pairs of endings. The values are those of the pair with the highest work of separation less the cost of its two cuts, which is the potential's less what the bare slabs gain in DFT.", "check_against_measurements": {"summary": "The works were compared with published values for 30 pairs. The 6 pairs of solid elements, whose values rest on estimated surface energies, were 0.27 J/m² off (root mean square), but the 24 of a metal on a carbide, nitride or boride, mostly measured as liquid drops and then raised by 28% (the median by which the solid metals' calculated surface energies exceed their liquids' measured surface tensions), were 1.3 J/m² too high on average, and their differences hardly beat predicting none (1.15 against 1.26 J/m²). The work functions of 41 faces, nearly all of elements, were 0.31 eV off, and 0.11 eV too low on average. Works between other compounds, and the distance, are unchecked. About a fifth of the library was added after this comparison: most of its magnets, ordered alloys and semimetals, every crystal of over 24 atoms, and those with Pr, Nd or a noble gas.", "properties": {"work of separation": {"bar": "missed, with an error in a change of 1.18 J/m², against a bar of 0.45 and 1.44 for predicting no change", "least_change_taken_as_resolved": "1.45 J/m²"}, "contact potential": {"bar": "missed, with an error in a change of 0.41 eV, against a bar of 0.30 and 0.82 for predicting no change", "least_change_taken_as_resolved": "0.45 eV"}}}, "warnings": ["Cr₂AlC is taken to have no magnetic order, and so has no spin here, whether or not r²SCAN would give it a moment.", "Nothing tests how far the two crystals would react in time, or whether this interface could be grown. Other faces, endings or oxygen contents can give very different values."], "substrate": {"formula": "Y2BiO2", "space_group": "I4/mmm", "lattice_lengths_A": [3.855, 3.855, 13.401], "face": "(001)", "cells_in_the_ending": 1, "outer_planes_before_relaxing": "Bi, Y at 2.2 Å", "on_the_relaxed_bare_face": "each element's outermost atom lies at a depth of 0.0 Å for Bi, 2.6 Å for Y and 3.6 Å for O", "bare_work_function_eV": 4.92}, "film": {"formula": "Cr2AlC", "space_group": "P6_3/mmc", "lattice_lengths_A": [2.824, 2.824, 12.603], "face": "(0001)", "cells_in_the_ending": 1, "outer_planes_before_relaxing": "Cr, C at 1.1 Å, Cr at 2.1 Å", "on_the_relaxed_bare_face": "each element's outermost atom lies at a depth of 0.0 Å for Cr, 1.0 Å for C and 4.2 Å for Al", "note": "The lattice lengths are the unstrained crystal's, and the bare levels the strained film's.", "bare_work_function_eV": 4.73}, "fit": "15 cells of Cr₂AlC(0001) on 7 of Y₂BiO₂(001), with [1-210] along [2-10], in 104.0 Å² and 190 atoms; the film is strained by +2.1% and −1.7% in the plane and −0.3% along its normal", "values": {"work_of_separation_J_per_m2": 2.9, "shortest_distance_across_A": 2.53, "contact_potential_eV": -0.2}, "standard_errors": {}, "definitions": {"work_of_separation_J_per_m2": "The energy to part the interface into two relaxed slabs, with the film still strained.", "shortest_distance_across_A": "The shortest distance between an atom of the substrate and one of the film.", "contact_potential_eV": "The film's work function less the substrate's, on the bare faces that join."}, "search": ["the learned potential PET-MAD, with D3's dispersion, relaxed 32 placings of 4 pairs of endings, and has a work of separation of 2.84 J/m² for this one", "Y₂BiO₂ ends, before relaxing and in one cell of its face, in Bi, Y at 2.2 Å", "Cr₂AlC ends, before relaxing and in one cell of its face, in Cr, C at 1.1 Å, Cr at 2.1 Å"], "other_endings": ["in the same DFT with Y₂BiO₂ ending in Y, O₂ at 1.1 Å, Y at 2.2 Å, which ranks 0.29 J/m² behind: contact potential +0.66 eV and work of separation 2.71 J/m², with a bare work function of 4.06 eV for Y₂BiO₂ and Cr–Y nearest across (its joined cell's furthest atom, of Cr, moved 0.13 Å)", "in the same DFT with Y₂BiO₂ ending in Y, O₂ at 1.1 Å, Y at 2.2 Å and Cr₂AlC ending in Al, Cr at 2.1 Å, which ranks 0.58 J/m² behind: contact potential +0.46 eV and work of separation 2.37 J/m², with a bare work function of 4.06 eV for Y₂BiO₂, a bare work function of 4.53 eV for Cr₂AlC and Al–Y nearest across (its joined cell's furthest atom, of Al, moved 0.12 Å)"], "bonding": "shortest distance across 2.53 Å (Cr–Bi, the film's atom first); contacts within 1.17 times their covalent radii and 0.7 Å of both atoms' shortest: Cr–Bi 20.2 per nm² at 2.53–3.04 Å", "structure": {"cell_A": [[3.855, 7.71, 0.0], [-11.566, 3.855, 0.0], [0.0, 0.0, 38.4]], "symbols": "Y O O Y Bi Y O O Y Bi Y O O Y Bi Y O O Y Bi Y O O Y Bi Y O O Y Bi Y O O Y Bi Y O O Y Bi Y O O Y Bi Y O O Y Bi Y O O Y Bi Y O O Y Bi Y O O Y Bi Y O O Y Bi Al Cr C Cr Al Cr C Cr Al Cr C Cr Al Cr C Cr Al Cr C Cr Al Cr C Cr Al Cr C Cr Al Cr C Cr Al Cr C Cr Al Cr C Cr Al Cr C Cr Al Cr C Cr Al Cr C Cr Al Cr C Cr Al Cr C Cr Al Cr C Cr Al Cr C Cr Al Cr C Cr Al Cr C Cr Al Cr C Cr Al Cr C Cr Al Cr C Cr Al Cr C Cr Al Cr C Cr Al Cr C Cr Al Cr C Cr Al Cr C Cr Al Cr C Cr Al Cr C Cr Al Cr C Cr", "substrate_atoms": 70, "positions_from_the_learned_potential_A": [[-5.79, 5.79, 7.35], [-5.78, 7.71, 8.32], [-3.86, 5.79, 8.32], [-3.86, 7.71, 9.55], [-5.78, 5.78, 11.61], [-3.84, 7.74, 13.73], [-3.83, 5.81, 14.84], [-5.78, 7.72, 14.84], [-5.77, 5.8, 15.89], [-8.26, 3.9, 18.2], [-5.79, 9.64, 7.35], [-9.64, 3.86, 8.32], [-3.86, 9.64, 8.32], [-7.72, 3.86, 9.55], [-5.78, 9.64, 11.61], [-7.71, 3.85, 13.74], [-3.85, 9.65, 14.89], [-9.65, 3.84, 14.84], [-5.8, 9.64, 15.92], [-7.5, 7.19, 18.18], [-1.93, 5.79, 7.35], [-1.93, 7.71, 8.32], [-0.0, 5.79, 8.32], [-0.0, 7.71, 9.55], [-1.93, 5.78, 11.61], [0.02, 7.73, 13.76], [0.02, 5.8, 14.89], [-1.91, 7.74, 14.86], [-1.92, 5.82, 15.94], [-3.7, 4.32, 18.22], [-5.79, 1.93, 7.35], [-5.78, 3.86, 8.32], [-3.86, 1.93, 8.32], [-3.86, 3.86, 9.55], [-1.93, 9.64, 11.61], [-3.84, 3.87, 13.75], [-3.84, 1.95, 14.89], [-5.77, 3.86, 14.9], [-5.77, 1.93, 15.96], [-3.62, 7.92, 18.17], [-9.64, 5.79, 7.35], [1.93, 3.86, 8.32], [-7.71, 5.79, 8.32], [-7.72, 7.71, 9.55], [-9.64, 5.78, 11.61], [-7.73, 7.71, 13.74], [-7.72, 5.78, 14.85], [1.92, 3.86, 14.9], [-9.65, 5.77, 15.93], [3.69, 7.54, 18.16], [1.92, 5.79, 7.35], [1.93, 7.71, 8.32], [-7.71, 9.64, 8.32], [3.85, 7.71, 9.55], [1.93, 5.78, 11.61], [3.83, 7.7, 13.75], [-7.73, 9.62, 14.89], [1.93, 7.71, 14.91], [1.92, 5.78, 16.0], [-0.05, 3.73, 18.18], [-1.93, 1.93, 7.35], [-1.93, 3.86, 8.32], [-0.0, 1.93, 8.32], [-0.0, 3.86, 9.55], [-1.93, 1.93, 11.61], [0.0, 3.87, 13.75], [-0.01, 1.93, 14.85], [-1.92, 3.88, 14.88], [-1.91, 1.95, 15.96], [-0.03, 7.88, 18.18], [-3.17, 4.62, 31.05], [-1.71, 3.93, 28.88], [-1.79, 5.56, 27.82], [-3.15, 4.62, 26.75], [-1.68, 3.93, 24.65], [-3.13, 4.63, 22.56], [-1.8, 5.55, 21.42], [-1.75, 3.93, 20.38], [-6.0, 4.36, 31.05], [-4.54, 3.67, 28.88], [-4.62, 5.3, 27.82], [-5.98, 4.36, 26.75], [-4.5, 3.68, 24.66], [-5.98, 4.36, 22.59], [-4.62, 5.31, 21.51], [-4.57, 3.66, 20.53], [1.2, 2.56, 31.05], [-8.91, 5.73, 28.88], [-8.98, 7.36, 27.82], [1.22, 2.56, 26.75], [-8.88, 5.74, 24.65], [1.23, 2.55, 22.52], [-8.98, 7.36, 21.48], [-8.83, 5.74, 20.37], [-1.63, 2.3, 31.05], [-0.17, 1.62, 28.88], [-0.25, 3.25, 27.82], [-1.61, 2.3, 26.75], [-0.13, 1.63, 24.64], [-1.59, 2.31, 22.53], [-0.26, 3.25, 21.47], [-0.18, 1.64, 20.34], [-4.46, 2.05, 31.05], [-3.0, 1.36, 28.88], [-3.07, 2.99, 27.82], [-4.43, 2.05, 26.75], [-2.95, 1.36, 24.65], [-4.43, 2.03, 22.58], [-3.08, 2.99, 21.5], [-3.05, 1.36, 20.45], [-3.43, 9.5, 31.05], [-1.97, 8.81, 28.88], [-5.9, 2.73, 27.82], [-3.41, 9.5, 26.75], [-1.94, 8.8, 24.66], [-3.41, 9.48, 22.58], [-5.9, 2.68, 21.54], [-1.98, 8.78, 20.38], [-8.83, 4.1, 31.05], [-7.36, 3.41, 28.88], [-7.44, 5.04, 27.82], [-8.8, 4.1, 26.75], [-7.35, 3.42, 24.65], [-8.82, 4.13, 22.55], [-7.43, 5.06, 21.49], [-7.34, 3.4, 20.52], [3.77, 7.7, 31.05], [-6.34, 10.87, 28.88], [-10.27, 4.79, 27.82], [3.79, 7.7, 26.75], [-6.31, 10.89, 24.64], [-0.05, 0.03, 22.51], [-10.26, 4.81, 21.39], [-6.3, 10.9, 20.38], [0.94, 7.44, 31.05], [2.4, 6.76, 28.88], [-1.53, 0.68, 27.82], [0.96, 7.44, 26.75], [2.44, 6.77, 24.64], [0.99, 7.45, 22.55], [-1.53, 0.69, 21.42], [2.4, 6.78, 20.39], [-1.89, 7.19, 31.05], [-0.42, 6.5, 28.88], [-0.5, 8.13, 27.82], [-1.86, 7.19, 26.75], [-0.39, 6.5, 24.65], [-1.87, 7.16, 22.55], [-0.52, 8.11, 21.5], [-0.41, 6.5, 20.43], [-4.71, 6.93, 31.05], [-3.25, 6.24, 28.88], [-3.33, 7.87, 27.82], [-4.69, 6.93, 26.75], [-3.22, 6.25, 24.65], [-4.69, 6.93, 22.57], [-3.32, 7.86, 21.5], [-3.31, 6.23, 20.41], [-6.26, 9.24, 31.05], [-4.79, 8.55, 28.88], [-4.87, 10.18, 27.82], [-6.23, 9.24, 26.75], [-4.77, 8.56, 24.66], [-6.25, 9.28, 22.56], [-4.87, 10.19, 21.51], [-4.78, 8.55, 20.47], [2.48, 5.13, 31.05], [-7.62, 8.3, 28.88], [-7.7, 9.93, 27.82], [2.5, 5.13, 26.75], [-7.6, 8.31, 24.65], [2.51, 5.16, 22.55], [-7.7, 9.98, 21.45], [-7.62, 8.31, 20.49], [-0.34, 4.87, 31.05], [1.12, 4.19, 28.88], [1.04, 5.82, 27.82], [-0.32, 4.87, 26.75], [1.14, 4.19, 24.64], [-0.34, 4.87, 22.54], [1.04, 5.83, 21.47], [1.11, 4.19, 20.47], [-7.54, 6.67, 31.05], [-6.08, 5.98, 28.88], [-6.16, 7.61, 27.82], [-7.52, 6.67, 26.75], [-6.05, 6.0, 24.66], [-7.52, 6.68, 22.57], [-6.15, 7.62, 21.5], [-6.08, 6.01, 20.43]], "relaxed_positions_A": [[-5.79, 5.79, 7.35], [-5.78, 7.71, 8.32], [-3.86, 5.79, 8.32], [-3.86, 7.71, 9.55], [-5.78, 5.78, 11.61], [-3.85, 7.73, 13.74], [-3.84, 5.81, 14.86], [-5.79, 7.72, 14.86], [-5.77, 5.8, 15.91], [-8.28, 3.91, 18.23], [-5.79, 9.64, 7.35], [-9.64, 3.86, 8.32], [-3.86, 9.64, 8.32], [-7.72, 3.86, 9.55], [-5.78, 9.64, 11.61], [-7.71, 3.84, 13.75], [-3.86, 9.64, 14.91], [-9.66, 3.83, 14.84], [-5.8, 9.64, 15.96], [-7.53, 7.21, 18.17], [-1.93, 5.79, 7.35], [-1.93, 7.71, 8.32], [-0.0, 5.79, 8.32], [-0.0, 7.71, 9.55], [-1.93, 5.78, 11.61], [0.02, 7.72, 13.77], [0.01, 5.79, 14.92], [-1.92, 7.73, 14.85], [-1.93, 5.82, 15.96], [-3.62, 4.28, 18.24], [-5.79, 1.93, 7.35], [-5.78, 3.86, 8.32], [-3.86, 1.93, 8.32], [-3.86, 3.86, 9.55], [-1.93, 9.64, 11.61], [-3.84, 3.86, 13.76], [-3.84, 1.94, 14.9], [-5.78, 3.85, 14.93], [-5.77, 1.91, 15.96], [-3.67, 7.87, 18.17], [-9.64, 5.79, 7.35], [1.93, 3.86, 8.32], [-7.71, 5.79, 8.32], [-7.72, 7.71, 9.55], [-9.64, 5.78, 11.61], [-7.73, 7.71, 13.75], [-7.72, 5.76, 14.85], [1.91, 3.85, 14.9], [-9.66, 5.75, 15.92], [3.67, 7.57, 18.17], [1.92, 5.79, 7.35], [1.93, 7.71, 8.32], [-7.71, 9.64, 8.32], [3.85, 7.71, 9.55], [1.93, 5.78, 11.61], [3.82, 7.69, 13.76], [-7.74, 9.62, 14.92], [1.92, 7.7, 14.93], [1.91, 5.76, 16.01], [-0.02, 3.6, 18.2], [-1.93, 1.93, 7.35], [-1.93, 3.86, 8.32], [-0.0, 1.93, 8.32], [-0.0, 3.86, 9.55], [-1.93, 1.93, 11.61], [-0.01, 3.86, 13.76], [-0.02, 1.92, 14.85], [-1.92, 3.87, 14.9], [-1.91, 1.94, 15.98], [-0.1, 7.91, 18.17], [-3.17, 4.63, 31.0], [-1.71, 3.94, 28.83], [-1.79, 5.57, 27.77], [-3.15, 4.63, 26.7], [-1.66, 3.95, 24.61], [-3.14, 4.63, 22.54], [-1.79, 5.57, 21.4], [-1.73, 3.93, 20.38], [-6.0, 4.37, 31.0], [-4.53, 3.69, 28.83], [-4.61, 5.32, 27.77], [-5.97, 4.37, 26.7], [-4.49, 3.69, 24.63], [-5.97, 4.37, 22.57], [-4.62, 5.32, 21.48], [-4.54, 3.68, 20.52], [1.2, 2.57, 31.0], [-8.9, 5.74, 28.83], [-8.98, 7.37, 27.77], [1.22, 2.57, 26.7], [-8.87, 5.75, 24.63], [1.22, 2.55, 22.51], [-8.97, 7.37, 21.48], [-8.82, 5.75, 20.4], [-1.63, 2.32, 31.0], [-0.16, 1.63, 28.83], [-0.24, 3.26, 27.77], [-1.6, 2.32, 26.7], [-0.12, 1.64, 24.61], [-1.59, 2.32, 22.51], [-0.24, 3.26, 21.46], [-0.16, 1.64, 20.36], [-4.45, 2.06, 31.0], [-2.99, 1.37, 28.83], [-3.07, 3.0, 27.77], [-4.43, 2.06, 26.7], [-2.94, 1.38, 24.62], [-4.44, 2.04, 22.56], [-3.07, 2.99, 21.47], [-3.03, 1.35, 20.45], [-3.43, 9.51, 31.0], [-1.96, 8.83, 28.83], [-5.9, 2.75, 27.77], [-3.4, 9.51, 26.7], [-1.92, 8.82, 24.62], [-3.4, 9.5, 22.56], [-5.89, 2.71, 21.48], [-1.97, 8.79, 20.4], [-8.82, 4.12, 31.0], [-7.36, 3.43, 28.83], [-7.44, 5.06, 27.77], [-8.8, 4.12, 26.7], [-7.32, 3.43, 24.63], [-8.82, 4.13, 22.55], [-7.43, 5.07, 21.51], [-7.35, 3.43, 20.53], [3.77, 7.71, 31.0], [-6.33, 10.88, 28.83], [-10.27, 4.8, 27.77], [3.79, 7.72, 26.7], [-6.3, 10.9, 24.62], [-0.06, 0.03, 22.52], [-10.25, 4.81, 21.4], [-6.3, 10.91, 20.38], [0.94, 7.46, 31.0], [2.41, 6.77, 28.83], [-1.53, 0.69, 27.77], [0.97, 7.46, 26.7], [2.45, 6.78, 24.62], [0.97, 7.45, 22.54], [-1.52, 0.7, 21.43], [2.43, 6.8, 20.43], [-1.88, 7.2, 31.0], [-0.42, 6.51, 28.83], [-0.5, 8.14, 27.77], [-1.86, 7.2, 26.7], [-0.38, 6.51, 24.62], [-1.87, 7.17, 22.52], [-0.51, 8.12, 21.49], [-0.4, 6.54, 20.44], [-4.71, 6.94, 31.0], [-3.25, 6.26, 28.83], [-3.33, 7.89, 27.77], [-4.69, 6.94, 26.7], [-3.2, 6.25, 24.63], [-4.69, 6.94, 22.55], [-3.32, 7.87, 21.49], [-3.28, 6.24, 20.4], [-6.25, 9.26, 31.0], [-4.79, 8.57, 28.83], [-4.87, 10.2, 27.77], [-6.23, 9.26, 26.7], [-4.75, 8.57, 24.63], [-6.23, 9.29, 22.54], [-4.86, 10.2, 21.48], [-4.77, 8.55, 20.48], [2.49, 5.14, 31.0], [-7.62, 8.31, 28.83], [-7.7, 9.94, 27.77], [2.51, 5.15, 26.7], [-7.58, 8.33, 24.63], [2.5, 5.16, 22.54], [-7.69, 9.97, 21.45], [-7.6, 8.3, 20.5], [-0.34, 4.89, 31.0], [1.12, 4.2, 28.83], [1.04, 5.83, 27.77], [-0.32, 4.89, 26.7], [1.16, 4.2, 24.61], [-0.34, 4.88, 22.52], [1.06, 5.84, 21.44], [1.12, 4.2, 20.47], [-7.54, 6.69, 31.0], [-6.08, 6.0, 28.83], [-6.15, 7.63, 27.77], [-7.52, 6.69, 26.7], [-6.04, 6.0, 24.63], [-7.53, 6.7, 22.57], [-6.15, 7.63, 21.51], [-6.1, 6.04, 20.46]], "largest_force_eV_per_A": 0.044}, "run_times": ["structure search with the learned potential PET-MAD and D3 (190 atoms): 294 s on 16 vCPUs (Intel Xeon).", "r²SCAN+rVV10 relaxation of a slab in our DFT code, 7 runs (70 to 190 atoms): 51 to 851 s each on 16 vCPUs (AMD EPYC, Intel Xeon).", "r²SCAN+rVV10 single point of a slab in our DFT code, 7 runs (70 to 190 atoms): 121 to 1,145 s each on 16 vCPUs (Intel Xeon)."]}